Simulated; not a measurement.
{"kind": "the pinning of a ferroelectric domain wall by a point defect", "material": "HfO₂", "phase": "the polar orthorhombic phase (Pca2₁), with its long axis a, its polar and spacer layers of oxygen stacked along b, and its polar axis c. Its non-polar parent is taken as the cubic fluorite", "condition": "a bulk crystal strained across its polar axis, by −2% in both directions, with c relaxed, as in a film", "wall": "180° wall on (010), with the tetragonal pattern kept and the polar layers in register", "domains": "B is A under the operation (−a,b,−c) about a cation's site of the cubic fluorite. The tetragonal pattern is the oxygen columns' alternating shift along a.", "route": "As the wall moves, each oxygen stays within its own tetrahedron of cations.", "defect": "Y in place of Hf, with a charge of −1", "site": "at (0, 0, 0) of the non-polar parent's cell", "method": "Plane-wave PAW DFT at 0 K, with no applied field and no zero-point energy, in our DFT code, whose builds are named with the runs below. The main method is r²SCAN+rVV10, on whose forces the structures were relaxed. The periodic cell has 216 sites and two walls, and is 44 Å long. Its vectors are held at the clean cell's, midway through a step. The defect repeats every 7.2 Å along the wall, one to 52 Å², and every energy is for that area. A uniform background balances its charge, with no correction. Its images make a charged sheet, whose field can attract a wall that is more polarisable than a domain. One wall was put at 4 places, 4.9 Å apart. At each, the defect began on its own site, wherever the switching had carried that, and its diffusion wasn't searched. Deep in a domain the defect lies 13.6 Å or more from either wall. Each time DFT relaxed it, the learned potential PET-MAD then relaxed 11 shaken copies, and DFT tried the lowest other forms that it found, and those from the wall's other places, if any. PET-MAD also relaxed up to 8 starts each time with one nearby oxygen moved by about 1 Å. DFT tried up to three low forms from those, and any like forms from the other places, short of a hop, which lowered 1 of the 6 structures, by up to 0.14 eV. A wall's stated distance leaves out any slide or lean of under a fifth of a step. At its lowest place, the host's moves and any empty site count from a clean cell whose wall lies only about there, which can shift them by 0.1 Å or more. A climbing elastic band joins each place to the next. It began on the clean wall's path, and on another too where PET-MAD found a lower one from other orders of the moving rows. The values in r²SCAN, PBEsol, LDA and HSE06 are single points on the main method's structures, stretched to each one's own lattice, which tend to agree better than separate relaxations would. At this wall the LDA can favour the form halfway through a step, where it usually has no point. So its barriers, which count from a band's ends, can lie far under its highest climbs, as they did by 21 to 69% in three alloys that are rich in Zr. Our DFT code's energies are on a shifted 2×2×1 k-mesh, at a cutoff of 540 eV (510 in HSE06). Its search for lower electronic states was on for each of those points, which were closed shells, without spin.", "numerical_checks": "For 55 cases in AlN, GaN and ZnO, a cell of 1.5 or 2 times the area, with longer columns, changed 54 bindings by 0.012 eV on average (7% of their mean size, and 0.15 eV at most, though some under 0.04 eV rose by half or more), and one by 0.22 eV, or 46% (GaN's N vacancy with a charge of +3, which took another form in the wider cell). But the barrier through the defect, less the clean wall's, fell in 46 of the 47 that have one, on average by about 100% of its mean size, and in nine enough to change its sign. For three defects in PbTiO₃, at 2.25 times the area, those two changes were 27% and 87%. For six at HfO₂'s Pbca wall, at twice the area, they were 7% and 104%, and for a charged vacancy the second changed sign. At another of HfO₂'s (010) walls three bindings fell by 8 to 38%, most for a charged vacancy that had held the wall partway through a step. So barriers, and such bindings, hold only for the cell that is named. Other walls of fluorites, and the niobates, hadn't been compared so. In 16 cases VASP's bindings on the same structures differed by 4% on average. Three times as many shaken copies changed none of 15 defects in AlN, HfO₂ and PbTiO₃ by over 1 meV, but shakes can miss a lower form altogether. Only fluorites can have had such starts, and the method says if they did. ", "series": ["The 180° wall on (010), with the tetragonal pattern kept and the polar layers in register, moving so that each oxygen stays within its own tetrahedron of cations, in HfO₂, a bulk crystal strained across its polar axis, by −2% in both directions, with c relaxed, as in a film, with a defect at (0, 0, 0) of the non-polar parent's cell, in a supercell of 216 sites, changing the defect", "The 180° wall on (010), with the tetragonal pattern kept and the polar layers in register, moving so that each oxygen stays within its own tetrahedron of cations, in HfO₂, with Y in place of Hf, with a charge of −1, at (0, 0, 0) of the non-polar parent's cell, changing the biaxial strain"], "lab_check": "No measured wall energy, barrier or binding energy was found for HfO₂ or ZrO₂, so these values are unchecked. Of the first twelve 180° walls calculated in Hf₀.₅Zr₀.₅O₂, the main method's lowest is the one that is locally Pbca, which is the one that has been imaged (PMC8814215). That is a weak test, since earlier calculations agree. A preprint's line scans find more La at two of HfO₂'s walls than in the domains (arXiv:2603.15041), and our mark, set beforehand, was that La paired with a vacancy binds by over 0.05 eV at more than half of the walls. It does so at four of the six that were calculated, one of them by only 0.07 eV, and the other two give no binding, since the vacancy hops. That too is weak, as it tests only a sign, and our rule for telling a hop was settled after those runs.", "doubts": ["Some of these results are doubtful; see the notes after them."], "frame": "The wall lies in the xy plane, with the domain A above it and B below, and a step moves it upwards, so that B grows. From the non-polar parent, A's cations are shifted against its anions towards +x, and B's towards −x, and at a 90° wall both towards +z as well. A row is a line of atoms along x.", "meanings": "The binding energy is how far the lowest of the wall's places lies below the defect deep in the domain that it prefers. It's about zero or negative for a defect that repels the wall. The highest climb is the largest rise from any place to a later one as the wall passes, where steps beyond those calculated are taken to have the clean barrier.", "binding_energy_eV": {"r²SCAN+rVV10": 0.195, "r²SCAN": 0.129, "PBEsol": 0.219, "LDA": 0.369, "HSE06": 0.202}, "energy_deep_in_B_less_that_deep_in_A_eV": {"r²SCAN+rVV10": 0.0, "r²SCAN": 0.001, "PBEsol": 0.0, "LDA": 0.0, "HSE06": 0.001}, "clean_wall's_barrier_eV": {"r²SCAN+rVV10": 0.163, "r²SCAN": 0.19, "PBEsol": 0.131, "LDA": 0.064, "HSE06": 0.136}, "highest_climb_to_pass_the_defect_upwards_and_downwards_eV": {"r²SCAN+rVV10": [0.464, 0.659], "r²SCAN": [0.458, 0.587], "PBEsol": [0.422, 0.642], "LDA": [0.507, 0.776], "HSE06": [0.397, 0.6]}, "agreement": "The methods agree on the sign of the defect's binding energy to the wall, and span 65% of the largest value. The methods agree on the sign of the highest climb to pass the defect, in the harder direction, less the clean wall's barrier, and span 44% of the largest value.", "as_the_wall_passes": {"states": ["defect deep in A", "wall 8.7 Å below the defect", "top of band 1", "wall 3.7 Å below the defect", "top of band 2", "wall 1.2 Å below the defect", "top of band 3", "wall 6.1 Å above the defect", "defect deep in B"], "energies_eV": {"r²SCAN+rVV10": [0.0, 0.011, 0.464, 0.249, 0.253, -0.195, 0.221, -0.078, 0.0], "r²SCAN": [0.0, 0.011, 0.458, 0.229, 0.235, -0.129, 0.225, -0.054, 0.001], "PBEsol": [0.0, 0.008, 0.422, 0.234, 0.232, -0.219, 0.191, -0.089, 0.0], "LDA": [0.0, 0.005, 0.406, 0.258, 0.243, -0.369, 0.137, -0.144, 0.0], "HSE06": [0.0, 0.009, 0.397, 0.213, 0.208, -0.202, 0.188, -0.07, 0.001]}}, "in_r²SCAN+rVV10": {"clean_wall_energy_mJ_per_m2": 507, "single_domain": {"lattice_Å": {"a": 5.127, "b": 4.917, "c": 5.111}, "tensile_stress_GPa": {"a": -11.0, "b": -10.3, "c": 0.0}, "change_of_polarisation_as_the_wall_passes_by_Berry_phases_µC_per_cm2": 120.4}, "deep_in_A": {"Y in place of Hf": {"distances_to_the_nearest_counter_ions_Å": [2.13, 2.2, 2.22, 2.27, 2.29, 2.3, 2.3, 3.17], "Bader_charge": 2.24}, "furthest_move_of_a_host_atom": "O, by 0.18 Å"}, "deep_in_B": {"Y in place of Hf": {"distances_to_the_nearest_counter_ions_Å": [2.13, 2.19, 2.22, 2.27, 2.29, 2.3, 2.3, 3.17], "Bader_charge": 2.24}, "furthest_move_of_a_host_atom": "O, by 0.18 Å"}, "at_the_lowest_of_the_wall's_places": {"Y in place of Hf": {"distances_to_the_nearest_counter_ions_Å": [2.18, 2.23, 2.23, 2.24, 2.33, 2.34, 2.4, 2.41], "Bader_charge": 2.25}, "furthest_move_of_a_host_atom": "O, by 0.19 Å"}}, "from_the_last_filled_level_to_the_first_empty_one_on_the_k-mesh_deep_in_A_deep_in_B_and_at_the_lowest_place_eV": {"about": "The charged sheet bends the bands across this cell, which can narrow these by 1 eV or more, and in a squat cell its images can widen them. So they're neither the crystal's gap nor a lone defect's level.", "r²SCAN+rVV10": [4.73, 4.73, 4.62], "HSE06": [5.82, 5.82, 5.71], "with_the_walls_and_no_defect": {"r²SCAN+rVV10": 5.03, "HSE06": 6.16}}, "structure_in_r²SCAN+rVV10": {"about": "The atoms within 3.9 Å of the defect at the lowest of the wall's places, in Å from it.", "atoms": ["Y 0.000 0.000 0.000", "O -1.379 -1.208 1.181", "O -1.369 1.139 -1.338", "O 1.391 -1.175 -1.294", "O 1.252 1.202 1.421", "O 1.288 -1.542 1.186", "O 1.296 1.469 -1.287", "O -1.408 1.389 1.351", "O -1.299 -1.570 -1.282", "Hf 2.466 -0.164 2.397", "Hf -0.085 -2.496 2.387", "O 0.644 -0.722 3.378", "Hf -0.015 2.526 -2.465", "Hf 2.545 -0.008 -2.465", "Hf -2.570 -0.042 -2.462", "Hf -0.085 2.639 2.396", "Hf -2.648 -0.168 2.393", "Hf 0.008 -2.602 -2.453", "Hf -2.536 2.523 -0.028", "Hf 2.565 2.503 0.028", "Hf -2.547 -2.624 0.028", "Hf 2.575 -2.603 -0.028"]}, "notes_on_the_results": {"doubts": ["At its lowest place the wall is partway through a step. Holding it there costs more for a larger area, so the binding depends on the defects' spacing."]}, "run_times": ["r²SCAN+rVV10 relaxation of the unit cell in our DFT code, with starts or steps proposed by the learned potential PET-MAD, and its Berry phases, 2 runs (12 atoms): 73 to 84 s each on 8 vCPUs (AMD EPYC).", "r²SCAN+rVV10 relaxations and elastic bands of a clean wall in our DFT code, with starts or steps proposed by the learned potential PET-MAD and a rough term for long-range fields (108 atoms): 6,459 s on 16 vCPUs (Intel Xeon).", "r²SCAN+rVV10 single points in our DFT code, with a search for lower electronic states, 3 runs (108 to 216 atoms): 541 to 3,752 s each on 16 vCPUs (AMD EPYC, Intel Xeon 6975P-C).", "r²SCAN+rVV10 relaxations and elastic bands of the clean wall in the defect's cell, in our DFT code, with starts or steps proposed by the learned potential PET-MAD (216 atoms): 3,916 s on 32 vCPUs (AMD EPYC).", "r²SCAN+rVV10 relaxations of the defect with the wall at one place, in our DFT code, with starts or steps proposed by the learned potential PET-MAD, 6 runs (216 atoms): 383 to 1,691 s each on 16 vCPUs (AMD EPYC, Intel Xeon).", "r²SCAN+rVV10 relaxations in our DFT code, where the defect's forms at the wall's places differed, from each other's, 2 runs (216 atoms): 3,483 to 3,789 s each on 16 vCPUs (AMD EPYC, Intel Xeon).", "a search by the learned potential PET-MAD for forms of the defect with one anion moved far, and r²SCAN+rVV10 relaxations in our DFT code of any low ones, 6 runs (216 atoms): 128 to 509 s each on 16 vCPUs (AMD EPYC).", "r²SCAN+rVV10 elastic bands of one step of the wall, in our DFT code, with starts or steps proposed by the learned potential PET-MAD, 3 runs (216 atoms): 2,657 to 7,128 s each on 16 vCPUs (Intel Xeon).", "r²SCAN relaxation of the unit cell in our DFT code, with starts or steps proposed by the learned potential PET-MAD, and its Berry phases, 2 runs (12 atoms): 61 to 83 s each on 8 vCPUs (AMD EPYC).", "r²SCAN single points in our DFT code, with a search for lower electronic states, 2 runs (216 atoms): 3,417 to 4,729 s each on 16 vCPUs (Intel Xeon, Intel Xeon 6975P-C).", "PBEsol relaxation of the unit cell in our DFT code, with starts or steps proposed by the learned potential PET-MAD, and its Berry phases, 2 runs (12 atoms): 63 to 74 s each on 8 vCPUs (AMD EPYC).", "PBEsol single points in our DFT code, with a search for lower electronic states, 2 runs (216 atoms): 607 to 817 s each on 16 vCPUs (AMD EPYC, Intel Xeon 6975P-C).", "LDA relaxation of the unit cell in our DFT code, with starts or steps proposed by the learned potential PET-MAD, and its Berry phases, 2 runs (12 atoms): 55 to 128 s each on 8 vCPUs (AMD EPYC).", "LDA single points in our DFT code, with a search for lower electronic states, 2 runs (216 atoms): 327 to 1,200 s each on 16 vCPUs (AMD EPYC 9755, Intel Xeon).", "HSE06 relaxation of the unit cell in our DFT code, with starts or steps proposed by the learned potential PET-MAD, 2 runs (12 atoms): 63 to 91 s each on 8 vCPUs (AMD EPYC, Intel Xeon).", "HSE06 single points in our DFT code, with a search for lower electronic states (216 atoms): 4,489 s on 32 vCPUs (AMD EPYC).", "HSE06 single points in our DFT code, with a search for lower electronic states (216 atoms): 304 s on one H100."]}